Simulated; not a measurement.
{"formula": "TaSbO4", "space_group": "Pnna", "property": "Seebeck coefficient against doping and temperature", "of": {"carriers": "holes"}, "method": {"name": "Boltzmann equation at a constant relaxation time, on r²SCAN's bands with spin–orbit coupling", "program": "The DFT code and BoltzTraP2 26.3.1", "known_error": "In our only tests with gaps over 1 eV in r²SCAN, on three oxides and TiCoSb, whose gaps reach 2.2 eV, it fell short of all 14 measured coefficients, typically by a third. Our checks add no k-points between the lines that a note describes, so a value can occasionally be off by several times what they show, above all where many bands cross near an edge, as in a supercell."}, "notes": ["Each mass is that of one parabolic band with as many holes and the same conductivity or Seebeck coefficient.", "The values without an axis are for grains of all orientations side by side.", "While one sign of carrier conducts, the coefficient depends on how the relaxation time changes with energy, and not on its length. The second set of values has scattering in proportion to the density of states, which in doped crystals missed measurements by more, nearly always falling short, and sometimes had the wrong sign.", "Doping only moves the Fermi level in the static crystal's bands, which is crude at 10²¹ per cm³. Phonon drag and polarons are left out, and whether the crystal can be so doped or so heated isn't calculated.", "The remaining notes are on the crystal's structure and ground state.", "In a wide-gap oxide of Ti, V, Nb, Ta, Mo or W, the gap in r²SCAN is typically 0 to 15% below the measured edge of absorption, by our tests."], "caution": "Some of these results are doubtful; see the notes after them.", "values": {"net_doping_per_cm3": [1e+18, 1e+19, 1e+20, 1e+21], "seebeck_coefficient_microvolt_per_K": {"300 K": [698, 499, 302, 117], "600 K": [766, 567, 369, 173], "900 K": [799, 601, 402, 204]}, "seebeck_coefficient_with_scattering_by_density_of_states_microvolt_per_K": {"300 K": [677, 479, 284, 111], "600 K": [746, 548, 350, 153], "900 K": [775, 577, 378, 178]}, "seebeck_coefficient_by_axis_microvolt_per_K": {"a": {"300 K": [724, 525, 327, 130], "600 K": [782, 583, 384, 184], "900 K": [811, 613, 414, 214]}, "b": {"300 K": [702, 503, 306, null], "600 K": [null, null, null, null], "900 K": [null, null, null, null]}, "c": {"300 K": [671, 473, 277, 104], "600 K": [752, 554, 356, 168], "900 K": [794, 596, 398, 203]}}, "conductivity_over_relaxation_time_1e18_per_ohm_m_s": {"300 K": [0.0095, 0.095, 0.95, 9.8], "600 K": [0.0097, 0.097, 0.98, 9.9], "900 K": [0.0094, 0.094, 0.94, 9.3]}, "conductivity_over_relaxation_time_by_axis_1e18_per_ohm_m_s": {"a": {"300 K": [0.0088, 0.088, 0.9, 11], "600 K": [0.011, 0.11, 1.1, 11], "900 K": [0.011, 0.11, 1.1, 11]}, "b": {"300 K": [0.0096, 0.096, 0.97, null], "600 K": [null, null, null, null], "900 K": [null, null, null, null]}, "c": {"300 K": [0.01, 0.1, 0.99, 8.4], "600 K": [0.0088, 0.088, 0.88, 8.3], "900 K": [0.0082, 0.082, 0.81, 7.9]}}, "fermi_level_below_the_valence_band_top_eV": {"300 K": [-0.15, -0.09, -0.02, 0.07], "600 K": [-0.34, -0.22, -0.1, 0.05], "900 K": [-0.55, -0.37, -0.19, 0.01]}, "conductivity_mass_in_electron_masses": {"300 K": [3.0, 3.0, 3.0, 2.9], "600 K": [2.9, 2.9, 2.9, 2.9], "900 K": [3.0, 3.0, 3.0, 3.0]}, "seebeck_mass_in_electron_masses": {"300 K": [4.9, 4.9, 4.8, 4.4], "600 K": [4.1, 4.1, 4.1, 3.8], "900 K": [3.6, 3.6, 3.5, 3.3]}, "highest_power_factor_over_relaxation_time_1e10_W_per_m_K2_s": {"300 K": 14, "600 K": 29, "900 K": 39}, "doping_at_that_power_factor_per_cm3": {"300 K": 7e+20, "600 K": 1e+21, "900 K": 1e+21}, "seebeck_coefficient_at_that_power_factor_microvolt_per_K": {"300 K": 149, "600 K": 173, "900 K": 204}, "gap_of_these_bands_eV": 3.35}, "structure": {"cell": {"a": 5.56, "b": 11.887, "c": 4.97}, "sites": [["Ta", "4d", 0.1236, 0.25, 0.25], ["Sb", "4c", 0.25, 0, 0.6958], ["O", "8e", 0.0808, 0.0948, 0.4165], ["O", "8e", 0.1513, 0.6991, 0.5075]], "relaxed_in": "r²SCAN", "starting_structure": "a calculated one from the Materials Project"}, "ground_state": {"method": "r²SCAN", "program": "dft", "energy_above_hull_meV_per_atom": 0, "magnetic_order": "none"}, "notes_on_the_results": {"notes": ["The bands have a gap of 3.35 eV, against a gap of 3.43 eV without spin–orbit coupling.", "Within 0.3 eV of their top, the valence bands have maxima at a point near k = (0, 0, 0.21) (2 valleys), at Γ (one valley, 0.22 eV lower) and at the zone-boundary point k = (0, 0.5, 0) (one valley, 0.29 eV lower). Here k is in the reciprocal axes of the conventional cell. Valleys with a barrier of under 15 meV between them count as one. Where two bands cross, the interpolation can make the crossing look like a valley.", "The sums count the calculated bands' states within 1.2 eV of the band edges, with BoltzTraP2's limit on the Fermi function's argument (fd._FD_XMAX) set to 60. For the second set, our script finds the mean squared velocity at each energy in bins of 0.005 meV, on up to eight randomly shifted k-meshes.", "BoltzTraP2 interpolated the bands from 693 k-points that symmetry leaves distinct, and misses further points near the edges by about 1 meV. The crystal's lattice planes lie up to 11.9 Å apart, so each k-point near a band edge was put on a line of 16 across the zone, at right angles to those planes. As a check, the sums were repeated with lines of half as many, and with a Fourier series that is smoother from one line to the next, each time with other random shifts. That changes the given tables of Seebeck coefficients and conductivities by 5% or less, with a coefficient's size taken as at least 86 μV/K and at most 500. Any that it changes by over 5%, or doesn't give, is null, as is an axis's coefficient wherever its conductivity is. So is any mass or power factor that rests on one, or itself changes by over 10%, or whose best doping isn't settled.", "The highest power factor is sought among the dopings of 10¹⁷ to 10²¹ per cm³ that give the coefficient the carriers' own sign, and leave the Fermi level within 0.5 eV of the gap. At 600 and 900 K it is still rising at one of those limits."]}, "run_times": {"this_property": ["r²SCAN+SOC single point with band energies, 3 runs (24 atoms, 24 k-points): from 16 s (bands at 15 k-points) to 1.7 min (bands at 163 k-points) on 16 vCPUs (AMD EPYC), summing to 2.4 min.", "r²SCAN+SOC single point with band energies, 3 runs (24 atoms, 24 k-points): from 3.5 min (bands at 174 k-points) to 4.3 min (bands at 175 k-points) on 16 vCPUs (Intel Xeon), summing to 12 min.", "BoltzTraP2, band interpolation and Boltzmann transport, 3 runs (24 atoms, 19 bands): from 25 s (382 irreducible k-points) to 37 s (693 irreducible k-points) on 4 vCPUs (AMD EPYC), summing to 95 s.", "BoltzTraP2, band interpolation and search for valleys (24 atoms, 19 bands, 175 irreducible k-points): 4 s on 4 vCPUs (AMD EPYC).", "Together these used 3.9 vCPU-hours."]}}